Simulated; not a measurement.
{"formula": "Ni6ZnIn", "space_group": "P4/mmm", "property": "relaxed structure and formation energy", "method": {"name": "r²SCAN", "program": "dft", "known_error": "On magnetic metals in our tests, it missed measured formation enthalpies by 0.08 eV per atom and volumes by 2% on average. Its competing phases and elements may have used any of our builds. Put on one zero, their energies agreed within 0.13 meV per atom in nine of ten, but about one magnetic run in fifty ended in another state."}, "notes": ["A learned potential took the relaxation's first steps, and DFT finished it. No distortion of lower symmetry was looked for, except any that an order of spins or orbitals brings, so the crystal may be unstable against one.", "The hull is built from a list of measured and predicted phases of these elements, in the same method. Most of those were relaxed by a learned potential and then loosely by DFT, which in a few left the potential's cell as it was.", "In our tests the cohesive energies of 22 transition metals missed by 0.4 eV per atom on average, and a compound carries its elements' errors in proportion.", "The states at the Fermi level are averaged over about 0.1 eV.", "A label such as Ni1 counts that element's sites, in the structure's order.", "The formation energy is relative to ferromagnetic fcc Ni, hcp Zn and tetragonal In.", "Our list of phases has no other structure of this formula, so none was compared.", "r²SCAN can give a metal moments that are too large, or that the real one lacks, and can choose the wrong order."], "structure": {"cell": {"a": 3.641, "c": 7.143}, "sites": [["Ni", "1a", 0, 0, 0], ["Ni", "1b", 0, 0, 0.5], ["Ni", "4i", 0, 0.5, 0.2352], ["Zn", "1c", 0.5, 0.5, 0], ["In", "1d", 0.5, 0.5, 0.5]], "relaxed_in": "r²SCAN", "before_relaxation": {"source": "a guess, made by putting other elements into a known structure and scaling its cell", "space_group": "P4/mmm", "cell": {"a": 3.633, "c": 7.253}, "sites": [["Ni", "1a", 0, 0, 0], ["Ni", "1b", 0, 0, 0.5], ["Ni", "4i", 0, 0.5, 0.2404], ["Zn", "1c", 0.5, 0.5, 0], ["In", "1d", 0.5, 0.5, 0.5]]}}, "values": {"formation_energy_eV_per_atom": -0.067, "energy_above_hull_meV_per_atom": 52, "cohesive_energy_eV_per_atom": 4.04, "band_gap_eV": 0.0, "states_at_fermi_level_per_eV_per_atom": 0.69, "unenhanced_sommerfeld_coefficient_mJ_per_K2_per_mol_of_atoms": 1.63, "density_g_per_cm3": 9.33, "volume_Å3_per_atom": 11.84, "magnetic_order": "ferromagnetic", "kind_of_order_is_decided_in_this_method": true, "net_moment_μB_per_formula_unit": 2.38, "dimensions_of_bonding": 3, "is_polar": false, "nearest_neighbours_Å": {"Ni–Ni": 2.48, "Ni–Zn": 2.48, "Ni–In": 2.57}, "neighbours": {"Ni1": "8 Ni at 2.48 Å and 4 Zn at 2.57 Å [cuboctahedron]", "Ni2": "4 In at 2.57 Å and 8 Ni at 2.63 Å [cuboctahedron]", "Ni3": "8 Ni (2 at 2.48, 4 at 2.57 and 2 at 2.63 Å), 2 Zn at 2.48 Å and 2 In at 2.63 Å [cuboctahedron]", "Zn": "12 Ni (8 at 2.48 and 4 at 2.57 Å) [cuboctahedron]", "In": "12 Ni (4 at 2.57 and 8 at 2.63 Å) [cuboctahedron]"}, "shortest_distances_of_other_pairs_Å": {"Zn–In": 3.57, "Zn–Zn": 3.64, "In–In": 3.64}, "lowest_mixture_of_other_formulas": [{"formula": "Ni", "share_of_atoms": 0.5}, {"formula": "NiIn", "space_group": "P6/mmm", "share_of_atoms": 0.25, "formation_energy_eV_per_atom": -0.222, "structure_is_from": "the Materials Project"}, {"formula": "NiZn", "space_group": "P4/mmm", "share_of_atoms": 0.25, "formation_energy_eV_per_atom": -0.254, "structure_is_from": "the Materials Project"}], "energy_above_that_mixture_meV_per_atom": 52}, "run_times": {"relaxation_and_ground_state": ["The learned potential PET-OMat, first guess at the structure, which DFT may not use (8 atoms): 9 s on 4 vCPUs (AMD EPYC).", "r²SCAN single point, 11 runs: from 8 s (8 atoms, 486 k-points, light settings) to 49 s (8 atoms, 968 k-points, spin-polarised) on 4 vCPUs (Intel Xeon), summing to 4.3 min.", "r²SCAN single point, 8 runs (16 atoms, spin-polarised): from 15 s (256 k-points, light settings) to 82 s (243 k-points, light settings) on 16 vCPUs (Intel Xeon), summing to 4.9 min.", "r²SCAN relaxation, 3 runs (spin-polarised): from 13 s (8 atoms, 384 k-points, 5 steps) to 25 s (16 atoms, 200 k-points, 5 steps) on 16 vCPUs (Intel Xeon), summing to 52 s.", "r²SCAN single point, 2 runs (8 atoms, 486 k-points, spin-polarised, light settings): 91 s to 2.0 min each on 4 vCPUs (Intel Xeon).", "r²SCAN single point with band energies (8 atoms, 968 k-points, bands at 234 k-points, spin-polarised): 36 s on 16 vCPUs (Intel Xeon).", "Together these used 2.2 vCPU-hours."]}}